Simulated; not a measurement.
{"formula": "Ho2Ti2O7", "space_group": "Fd-3m", "property": "Raman spectrum", "method": {"name": "harmonic modes at Γ, from force constants, Born charges and Raman tensors by perturbation theory in r²SCAN, with Placzek's formula for a powder's areas at 532 nm and 300 K, off resonance", "program": "Our DFT code, with our own scripts for the modes, their symmetries and their areas", "known_error": "In our tests on 40 insulators, half of 110 measured Raman lines were met within 1.4%, and nine in ten within 7%; the line of largest area was the one that is measured strongest in 8 of 10 crystals (whose spectra we took from memory), and no efficiency was set against a measured one."}, "notes": ["Strongest means of largest area. Widths aren't calculated, and a narrow line may stand taller.", "Only a few kinds of bond are examined in naming a mode's motion, so it may also stretch others.", "Our tests of these vibrations against measurement had no crystal with a partly filled 4f shell in the core.", "The remaining notes are on the crystal's structure and ground state.", "A real form can lie above another if it is made at high pressure or temperature. DFT can also misrank two forms, as r²SCAN puts rutile above anatase, and hcp Co above bcc.", "Ho is calculated as trivalent, with its 4f electrons held in the core, so their moment and levels are left out. Its PAW file is pslibrary's, regenerated with an added f projector that was set by agreement with VASP.", "The gap in r²SCAN is usually too narrow, but the 4f levels that are left out, above all Pr's and Tb's, can really lie inside a wide gap, and make the real one narrower still."], "caution": "Some of these results are doubtful; see the notes after them.", "values": {"lines_allowed_by_symmetry": 6, "strongest_line_cm-1": 312, "strongest_line_percent_of_area": 62, "strongest_line_efficiency_1e-9_per_cm_per_sr": 630, "total_efficiency_1e-9_per_cm_per_sr": 1000, "lines": [{"frequency_cm-1": 312, "symmetry": "T2g", "area_percent_of_strongest": 100, "kinetic_energy_and_motion": "O 100%"}, {"frequency_cm-1": 332, "symmetry": "Eg", "area_percent_of_strongest": 22, "kinetic_energy_and_motion": "O 100%"}, {"frequency_cm-1": 454, "symmetry": "T2g", "area_percent_of_strongest": 2, "kinetic_energy_and_motion": "O 100%"}, {"frequency_cm-1": 512, "symmetry": "A1g", "area_percent_of_strongest": 39, "kinetic_energy_and_motion": "O 100%"}, {"frequency_cm-1": 586, "symmetry": "T2g", "area_percent_of_strongest": "<1", "kinetic_energy_and_motion": "O 100%"}, {"frequency_cm-1": 792, "symmetry": "T2g", "area_percent_of_strongest": "<1", "kinetic_energy_and_motion": "O 100%; stretches Ti–O"}], "optical_modes_by_where_symmetry_allows_them": {"Raman": "A1g + Eg + 4T2g", "infrared": "7T1u", "neither Raman nor infrared": "3A2u + 3Eu + 2T1g + 4T2u"}, "mean_electronic_permittivity": 5.41}, "structure": {"origin_choice": 2, "cell": {"a": 10.054}, "sites": [["Ho", "16c", 0, 0, 0], ["Ti", "16d", 0.5, 0.5, 0.5], ["O", "8a", 0.125, 0.125, 0.125], ["O", "48f", 0.4192, 0.125, 0.125]], "relaxed_in": "r²SCAN", "starting_structure": "a calculated one from the Materials Project"}, "ground_state": {"method": "r²SCAN", "program": "our DFT code", "energy_above_hull_meV_per_atom": 14, "magnetic_order_without_4f_moments": "none"}, "notes_on_the_results": {"notes": ["For the three strongest lines, the sites with at least 15% of the kinetic energy are: O2 (98%) in the T2g line at 312 cm⁻¹; O2 (100%) in the A1g line at 512 cm⁻¹; O2 (100%) in the Eg line at 332 cm⁻¹. An element's sites are numbered in the structure's order.", "The lowest frequency is too near zero to tell whether the crystal would distort, since for such a vibration a real one under 20 cm⁻¹ can't be told from an imaginary one.", "A separate calculation of its harmonic spectrum, by frozen waves, found no imaginary mode at its own wavevectors.", "The remaining notes are on the crystal's structure and ground state.", "The crystal lies 14 meV per atom above another structure of this formula, one from the Materials Project in space group P2_1."]}, "run_times": {"this_property": ["Our DFT code, r²SCAN DFPT Γ-point phonons, permittivity and Born charges with their ground state (22 atoms, 4×4×4 k-mesh, 6×6×6 k-mesh for the field's response in a reduced basis): 6.7 min on 16 vCPUs (AMD EPYC).", "Our DFT code, r²SCAN DFPT Raman tensors and χ⁽²⁾ with their ground state (22 atoms, 3×3×3 k-mesh, 6×6×6 k-mesh for the field's response in a reduced basis): 28 min on 16 vCPUs (Intel Xeon).", "Together these used 9.1 vCPU-hours."]}}